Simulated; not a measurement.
{"formula": "Rb4SnSiS6", "space_group": "Cm", "property": "effective masses", "method": {"name": "r²SCAN+rVV10 without spin–orbit coupling or phonons, as the bare bands' conductivity masses, averaged over each edge's carriers at 300 K", "program": "The DFT code and BoltzTraP2 26.3.1", "known_error": "We have no test on bands as narrow as its holes', whose masses depend strongly on the functional, and whose real carriers often hop as small polarons, while in our tests the electrons' masses of 12 semiconductors were 8% off HSE06's."}, "notes": ["A carrier's mass is the harmonic mean over directions.", "The distance to the next band is the least at one k-point, among the states within 0.1 eV of the edge.", "A density-of-states mass gives the effective density of states at 300 K, and can lie under the conductivity mass where a band isn't parabolic.", "The remaining notes are on the crystal's structure and ground state.", "The gap in r²SCAN+rVV10 is typically 20 to 30% too narrow, by our tests."], "values": {"electron_mass_mₑ": 1.2, "electron_masses_by_direction_mₑ": {"along b": 0.9, "normal to the ab plane": 1.0, "along a": 2.9}, "electron_density_of_states_mass_mₑ": 1.2, "effective_density_of_conduction_states_at_300_K_per_cm3": 3.2e+19, "conduction_bottom_at": "Γ", "distance_to_the_next_conduction_band_eV": 0.8, "hole_mass_mₑ": 10, "hole_masses_by_direction_mₑ": {"along b": 7.0, "at 16° from the normal to the bc plane": 12, "at 16° from c": 14}, "hole_density_of_states_mass_mₑ": 6.6, "effective_density_of_valence_states_at_300_K_per_cm3": 4.2e+20, "valence_top_at": "Γ", "distance_to_the_next_valence_band_eV": 0.0}, "structure": {"cell": {"a": 13.511, "b": 6.888, "c": 9.667, "beta": 124.96}, "sites": [["Rb", "2a", 0, 0, 0], ["Rb", "2a", 0.1645, 0, 0.729], ["Rb", "2a", 0.3907, 0, 0.5476], ["Rb", "2a", 0.77, 0, 0.1758], ["Sn", "2a", 0.6974, 0, 0.5484], ["Si", "2a", 0.4544, 0, 0.1757], ["S", "2a", 0.2855, 0, 0.135], ["S", "2a", 0.4619, 0, 0.9668], ["S", "2a", 0.6924, 0, 0.7853], ["S", "2a", 0.8842, 0, 0.5864], ["S", "4b", 0.0605, 0.253, 0.3433]], "relaxed_in": "r²SCAN+rVV10", "starting_structure": "a calculated one from the Open Quantum Materials Database"}, "ground_state": {"method": "r²SCAN+rVV10", "program": "dft", "energy_above_hull_meV_per_atom": 7, "magnetic_order": "none"}, "notes_on_the_results": {"notes": ["The remaining notes are on the crystal's structure and ground state.", "The crystal's relaxation began in space group P1 with 12 atoms in the primitive cell, and ended within 0.03 Å of the higher symmetry of space group Cm."]}, "run_times": {"this_property": ["r²SCAN+rVV10 single point with band energies, 5 runs (12 atoms, 36 k-points): from 8 s (bands at 85 k-points) to 54 s (bands at 320 k-points) on 16 vCPUs, summing to 2.5 min.", "BoltzTraP2, band interpolation and Boltzmann transport (12 atoms, 5 bands, 493 irreducible k-points): 9 s on 4 vCPUs (AMD EPYC).", "Together these used 40 vCPU-minutes."]}}